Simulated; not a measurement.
{"formula": "As2S3", "space_group": "P2_1/c", "property": "point defect", "of": {"defect": "Se on As's site", "site": ["As", "4e", 0.0992, 0.3075, 0.2342]}, "method": {"name": "r²SCAN+rVV10 supercell at one k-point, searched from several starting structures in PBEsol, corrected for its size, and set against HSE06's band edges", "program": "VASP 6.6.1, with our DFT code for the band edges and the permittivity, and pydefect 0.10.1 for the correction", "known_error": "Twenty donors' levels were 0.15 eV from measured ones on average, but the seven deeper than 0.1 eV were 0.4 off and the worst 1.4; formation energies were 0.5 eV off for Schottky and Frenkel pairs, nearly all in halides, and a like calculation of neutral oxygen vacancies was 0.8 eV off."}, "notes": ["The remaining notes are on the crystal's structure and ground state.", "The gap in r²SCAN+rVV10 is typically 20 to 30% too narrow, by our tests."], "caution": "Some of these results are doubtful; see the notes after them.", "values": {"host_band_gap_eV": 2.72, "stable_charges": [1, 0, -1], "transition_levels": [{"charges": "+1/0", "above_valence_band_eV": 1.2, "below_conduction_band_eV": 1.52}, {"charges": "0/-1", "above_valence_band_eV": 1.46, "below_conduction_band_eV": 1.26}], "formation_energy_with_fermi_level_at_valence_band_top_eV": {"+1": -0.1, "0": 1.1, "-1": 2.56}, "formation_energy_with_fermi_level_in_mid_gap_eV": 1.1, "growth_for_these_energies": {"favours_the_defect": "most", "chemical_potentials_from_elements_at_0_K_eV": {"Se": 0.0, "As": -0.43}, "in_equilibrium_with": ["elemental S", "elemental Se"]}, "unpaired_electrons": {"+1": 0, "0": 1, "-1": 0}, "capture_of_a_carrier": {"charge_before": -1, "captures": "hole", "zero_phonon_line_eV": 1.46, "relaxation_energy_eV": 0.78, "mean_phonon_energy_meV": 9, "huang_rhys_factor": 83.5, "classical_barrier_to_nonradiative_capture_eV": 0.15, "emission_peak_if_radiative_eV": 0.68, "emission_width_at_300_K_eV": 0.48}}, "structure": {"cell": {"a": 4.28, "b": 9.634, "c": 12.196, "beta": 110.07}, "sites": [["As", "4e", 0.0992, 0.3075, 0.2342], ["As", "4e", 0.3762, 0.179, 0.0129], ["S", "4e", 0.0569, 0.7061, 0.1224], ["S", "4e", 0.1672, 0.1028, 0.1517], ["S", "4e", 0.3865, 0.6222, 0.9007]], "relaxed_in": "r²SCAN+rVV10", "starting_structure": "a measured one from the Crystallography Open Database"}, "ground_state": {"method": "r²SCAN+rVV10", "program": "our DFT code", "energy_above_hull_meV_per_atom": 0, "magnetic_order": "none"}, "notes_on_the_results": {"notes": ["Charges from +1 to −1 were calculated, in a supercell of 60 atoms whose images lie 9.6 Å apart. There, at one mean-value k-point, away from Γ, VASP relaxed ten defect structures with PBEsol, and then, with r²SCAN+rVV10, the best at each charge that the defect held. A relaxation stops, often at its first step in the second functional, once it is predicted to gain under 4 meV more in the first or 8 meV in the second, and that gain is counted. One that runs out of steps may have up to 50 meV left. The size correction (after Kumagai and Oba) uses a static permittivity of 5.7 to 12.7 by axis. Of two sites it is on the one that is lowest at a charge of +1, by 0.03 eV in PBEsol. Its other charges were started only there, and on another site its levels may differ.", "Aligned by the mean electrostatic potential, HSE06's valence-band top lies 0.35 eV below r²SCAN+rVV10's, and its conduction-band bottom 0.29 eV above r²SCAN+rVV10's, whose gap is 2.09 eV with the supercell's settings. Unless it is said below, a deep level stays put while those edges move, so its depth changes by that edge's shift.", "At a charge of +1, it has 3 S at 2.24 Å, where As had 3 S at 2.27 to 2.29 Å. At a charge of 0, with one unpaired electron and 77% of the atoms' spin on one S and one Se, it has 2 S at 2.18 to 2.26 Å, where As had 3 S at 2.27 to 2.29 Å. At a charge of −1, it has 3 S at 2.21 to 2.64 Å, where As had 3 S at 2.27 to 2.29 Å, and lies 1.3 Å off the site, and 3 S atoms have moved 0.6 to 0.9 Å off their sites.", "At a charge of −1 the defect can capture a hole from the valence-band top, which frees 1.46 eV. The atoms then move, by 14.7 amu^½ Å in mass-weighted distance, and give 0.78 eV to phonons, so the emission peaks at 0.68 eV. Of that relaxation, 0.05 eV is the correction for the cell's size, mostly for the ions' polarisation beyond it. The motion and its forces are only those within the cell. By the forces that set off that motion, the phonons' mean energy is 9 meV, and so the Huang–Rhys factor is 83. That makes the band 0.20 eV wide at half its height in the cold, and 0.48 eV at 300 K. The two states' parabolas cross 0.15 eV up, which is the classical barrier to capture without light. Any error in HSE06's gap passes into these energies. Stiff modes rule the phonons' mean energy, so the Huang–Rhys factor is a lower bound. In our tests in GaN, this method's emission peaks were 0.15 to 0.9 eV too low.", "With the Fermi level less than 0.10 eV above the valence-band top, or less than 0.16 eV below the conduction-band bottom, its energy is below zero, so it would form until it had pushed the Fermi level back.", "Only the nearest neighbours are listed, so longer bonds may be left out. HSE06 often makes so wide a gap too narrow, by a few tenths of an eV or, in the widest, by over 2 eV, so levels may lie further from one edge or both than is given, and one just inside the true gap may be missed. The edges' error also passes into the formation energies of charged states, and of those with a shallow or localised carrier."]}, "run_times": {"this_property": ["Our DFT code, r²SCAN single point (20 atoms, 20 k-points): 9 s on 4 vCPUs (AMD EPYC).", "Our DFT code, r²SCAN single point (20 atoms, 84 k-points): 10 s on 16 vCPUs (AMD EPYC).", "Our DFT code, r²SCAN single point with band energies, 4 runs (20 atoms): from 6 s (20 k-points, bands at 37 k-points) to 14 s (20 k-points, bands at 72 k-points) on 16 vCPUs (AMD EPYC), summing to 38 s.", "Our DFT code, HSE06 single point with band energies (20 atoms, 24 k-points, bands at 1 k-point): 3.0 min on 16 vCPUs (AMD EPYC).", "Our DFT code, r²SCAN DFPT Γ-point phonons, permittivity and Born charges with their ground state (20 atoms, 45 k-points, 45-point k-mesh for the density and further k-points of its own for the field's response): 2.1 min on 16 vCPUs (AMD EPYC).", "pydefect, finite-size charge corrections, 10 runs: 2 to 3 s each on 4 vCPUs (AMD EPYC), summing to 26 s.", "Its runs, timed or not, include those on the perfect crystal, and any on an element, but not those behind its hull of competing phases."]}}